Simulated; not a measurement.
{"formula": "La7Mo7O30", "space_group": "R-3", "property": "Raman spectrum", "method": {"name": "harmonic modes at Γ, from force constants by displacements in r²SCAN+U", "program": "The DFT code, with our own scripts for the modes and their symmetries", "known_error": "In our tests on 11 magnets with a gap, ten of them with a U, half of 62 measured Raman lines were met within 1.2%, and nine in ten within 3.8%."}, "notes": ["Only a few kinds of bond are examined in naming a mode's motion, so it may also stretch others.", "Scattering by magnons is left out.", "The remaining notes are on the crystal's structure and ground state.", "The gap in r²SCAN+U may be too narrow, but a U on Mo or W can also open a gap in a crystal that is really a metal.", "r²SCAN+U can choose the wrong magnetic order, or give one to a crystal that really has none."], "caution": "The crystal's structure or ground state is in some doubt; see the notes after the results.", "structure": {"cell": {"a": 17.081, "c": 6.873}, "sites": [["La", "3a", 0, 0, 0], ["La", "18f", 0.0137, 0.2168, 0.3295], ["Mo", "3b", 0, 0, 0.5], ["Mo", "18f", 0.0088, 0.1965, 0.8292], ["O", "18f", 0.0373, 0.9279, 0.3048], ["O", "18f", 0.0421, 0.4224, 0.6622], ["O", "18f", 0.0522, 0.5936, 0.9737], ["O", "18f", 0.0557, 0.8831, 0.9595], ["O", "18f", 0.0952, 0.2391, 0.6397]], "relaxed_in": "r²SCAN+U (U = 2.7 eV on Mo)", "starting_structure": "a calculated one from the Materials Project"}, "values": {"lines_allowed_by_symmetry": 42, "strongest_line_cm-1": null, "strongest_line_percent_of_area": null, "strongest_line_efficiency_1e-9_per_cm_per_sr": null, "total_efficiency_1e-9_per_cm_per_sr": null, "lines": [{"frequency_cm-1": 63, "symmetry": "Ag", "kinetic_energy_and_motion": "La 74%, Mo 15%"}, {"frequency_cm-1": 69, "symmetry": "Ag", "kinetic_energy_and_motion": "La 66%, Mo 22%"}, {"frequency_cm-1": 70, "symmetry": "Eg", "kinetic_energy_and_motion": "La 71%, Mo 21%"}, {"frequency_cm-1": 94, "symmetry": "Eg", "kinetic_energy_and_motion": "La 75%"}, {"frequency_cm-1": 97, "symmetry": "Ag", "kinetic_energy_and_motion": "La 71%, Mo 23%"}, {"frequency_cm-1": 100, "symmetry": "Eg", "kinetic_energy_and_motion": "La 84%"}, {"frequency_cm-1": 133, "symmetry": "Eg", "kinetic_energy_and_motion": "O 61%, Mo 28%; bends Mo₇O₃₀ groups"}, {"frequency_cm-1": 136, "symmetry": "Ag", "kinetic_energy_and_motion": "O 36%, Mo 35%, La 29%; turns Mo₇O₃₀ groups"}, {"frequency_cm-1": 159, "symmetry": "Ag", "kinetic_energy_and_motion": "O 59%, Mo 31%; bends Mo₇O₃₀ groups"}, {"frequency_cm-1": 160, "symmetry": "Eg", "kinetic_energy_and_motion": "Mo 44%, O 43%; bends Mo₇O₃₀ groups"}, {"frequency_cm-1": 174, "symmetry": "Ag", "kinetic_energy_and_motion": "O 72%, La 20%; bends Mo₇O₃₀ groups"}, {"frequency_cm-1": 182, "symmetry": "Eg", "kinetic_energy_and_motion": "O 42%, Mo 36%, La 22%; bends Mo₇O₃₀ groups"}, {"frequency_cm-1": 202, "symmetry": "Ag", "kinetic_energy_and_motion": "O 55%, Mo 31%; bends Mo₇O₃₀ groups"}, {"frequency_cm-1": 208, "symmetry": "Eg", "kinetic_energy_and_motion": "O 74%, Mo 22%; bends Mo₇O₃₀ groups"}, {"frequency_cm-1": 221, "symmetry": "Eg", "kinetic_energy_and_motion": "O 77%; bends Mo₇O₃₀ groups"}, {"frequency_cm-1": 227, "symmetry": "Ag", "kinetic_energy_and_motion": "O 78%, Mo 19%; bends Mo₇O₃₀ groups"}, {"frequency_cm-1": 244, "symmetry": "Eg", "kinetic_energy_and_motion": "O 90%; bends Mo₇O₃₀ groups"}, {"frequency_cm-1": 249, "symmetry": "Ag", "kinetic_energy_and_motion": "O 89%; bends Mo₇O₃₀ groups"}, {"frequency_cm-1": 264, "symmetry": "Eg", "kinetic_energy_and_motion": "O 81%, Mo 16%; bends Mo₇O₃₀ groups"}, {"frequency_cm-1": 301, "symmetry": "Ag", "kinetic_energy_and_motion": "O 82%; bends Mo₇O₃₀ groups"}, {"frequency_cm-1": 315, "symmetry": "Ag", "kinetic_energy_and_motion": "O 90%; bends Mo₇O₃₀ groups"}, {"frequency_cm-1": 330, "symmetry": "Eg", "kinetic_energy_and_motion": "O 83%, Mo 16%; bends Mo₇O₃₀ groups"}, {"frequency_cm-1": 354, "symmetry": "Ag", "kinetic_energy_and_motion": "O 99%; bends Mo₇O₃₀ groups"}, {"frequency_cm-1": 357, "symmetry": "Eg", "kinetic_energy_and_motion": "O 96%; bends Mo₇O₃₀ groups"}, {"frequency_cm-1": 365, "symmetry": "Ag", "kinetic_energy_and_motion": "O 91%; bends Mo₇O₃₀ groups"}, {"frequency_cm-1": 370, "symmetry": "Eg", "kinetic_energy_and_motion": "O 95%; bends Mo₇O₃₀ groups"}, {"frequency_cm-1": 388, "symmetry": "Ag", "kinetic_energy_and_motion": "O 83%, Mo 16%; bends Mo₇O₃₀ groups"}, {"frequency_cm-1": 408, "symmetry": "Eg", "kinetic_energy_and_motion": "O 81%, Mo 17%; bends Mo₇O₃₀ groups"}, {"frequency_cm-1": 421, "symmetry": "Eg", "kinetic_energy_and_motion": "O 93%; bends Mo₇O₃₀ groups"}, {"frequency_cm-1": 428, "symmetry": "Ag", "kinetic_energy_and_motion": "O 91%; bends Mo₇O₃₀ groups"}, {"frequency_cm-1": 487, "symmetry": "Ag", "kinetic_energy_and_motion": "O 99%; bends Mo₇O₃₀ groups"}, {"frequency_cm-1": 492, "symmetry": "Eg", "kinetic_energy_and_motion": "O 98%; bends Mo₇O₃₀ groups"}, {"frequency_cm-1": 560, "symmetry": "Eg", "kinetic_energy_and_motion": "O 99%; stretches Mo–O antisymmetrically"}, {"frequency_cm-1": 579, "symmetry": "Ag", "kinetic_energy_and_motion": "O 93%; stretches Mo–O"}, {"frequency_cm-1": 632, "symmetry": "Eg", "kinetic_energy_and_motion": "O 89%; stretches Mo–O antisymmetrically"}, {"frequency_cm-1": 634, "symmetry": "Ag", "kinetic_energy_and_motion": "O 92%; stretches Mo–O"}, {"frequency_cm-1": 681, "symmetry": "Eg", "kinetic_energy_and_motion": "O 84%, Mo 16%; stretches Mo–O antisymmetrically"}, {"frequency_cm-1": 696, "symmetry": "Ag", "kinetic_energy_and_motion": "O 84%, Mo 16%; stretches Mo–O antisymmetrically"}, {"frequency_cm-1": 727, "symmetry": "Ag", "kinetic_energy_and_motion": "O 88%; stretches Mo–O antisymmetrically"}, {"frequency_cm-1": 801, "symmetry": "Eg", "kinetic_energy_and_motion": "O 91%; stretches Mo–O"}, {"frequency_cm-1": 855, "symmetry": "Eg", "kinetic_energy_and_motion": "O 93%; stretches Mo–O"}, {"frequency_cm-1": 877, "symmetry": "Ag", "kinetic_energy_and_motion": "O 92%; stretches Mo–O"}], "optical_modes_by_where_symmetry_allows_them": {"Raman": "21Ag + 21Eg", "infrared": "22Au + 22Eu"}}, "ground_state": {"method": "r²SCAN+U", "program": "dft", "energy_above_hull_meV_per_atom": 1, "magnetic_order": "ferromagnetic", "kind_of_order_is_decided_in_this_method": false}, "notes_on_the_results": {"notes": ["The lines' areas aren't calculated. The DFT code gives a magnet's only in a GGA, and in PBEsol without a U this one has no gap, or almost none.", "A separate calculation of its harmonic spectrum, by frozen waves, found no imaginary mode at its own wavevectors.", "The remaining notes are on the crystal's structure and ground state.", "The magnetic order is undecided, since the lowest states are too close to rank with confidence.", "The gap depends on the order: in r²SCAN+U and on the same k-points, another state, with opposed spins and no net moment, has a gap that is 0.07 eV wider."]}, "run_times": {"this_property": ["r²SCAN+U finite-difference Γ-point phonons with their ground state (44 atoms, 54 k-points, spin-polarised): 36 min on 16 vCPUs (AMD EPYC).", "PBEsol single point (44 atoms, 20 k-points, spin-polarised): 22 s on 4 vCPUs (AMD EPYC).", "Together these used 9.6 vCPU-hours."]}}